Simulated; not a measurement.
{"formula": "La2PdZn3Al4", "space_group": "P-4m2", "property": "electric field gradients and quadrupole couplings", "method": {"name": "r²SCAN", "program": "our DFT code", "known_error": "In our tests on 74 crystals, 83 quadrupole couplings of various elements lay typically 10% from the measured ones, and within 25% four times in five, though small ones can be far off."}, "notes": ["The gradients are for atoms at rest. Vzz is the tensor's principal value of largest size. A coupling is the size of eQVzz/h, for the isotope's tabulated quadrupole moment Q (Stone, IAEA, INDC(NDS)-0833, 2021). A site's number counts its element's sites in the structure's order.", "The gradient at Pd is what is left of large parts that cancel. In our repeats of gradients over 0.3 × 10²¹ V/m² that passed our other checks, our DFT code's and VASP's sizes differed by over a quarter at 3 of 36 sites of Pd and 12 of 55 of Pt."], "caution": "Some of these results are doubtful; see the notes after them.", "values": {"sites": {"La": {"Vzz_1e21_V_per_m2": 4.61, "asymmetry": 0.69, "isotope": "139La", "quadrupole_coupling_size_MHz": 23.0, "highest_NQR_line_MHz": 4.67}, "Pd": {"Vzz_1e21_V_per_m2": -3.24, "asymmetry": 0.0, "isotope": "105Pd", "quadrupole_coupling_size_MHz": 51.7, "highest_NQR_line_MHz": 15.5}, "Zn1": {"Vzz_1e21_V_per_m2": -2.44, "asymmetry": 0.0, "isotope": "67Zn", "quadrupole_coupling_size_MHz": 7.2, "highest_NQR_line_MHz": 2.16}, "Zn2": {"Vzz_1e21_V_per_m2": 0.77, "asymmetry": 0.28, "isotope": "67Zn", "quadrupole_coupling_size_MHz": 2.27, "highest_NQR_line_MHz": 0.672}, "Al1": {"Vzz_1e21_V_per_m2": -1.92, "asymmetry": 0.0, "Vzz_axis": "along c", "isotope": "27Al", "quadrupole_coupling_size_MHz": 6.8, "highest_NQR_line_MHz": 2.04}, "Al2": {"Vzz_1e21_V_per_m2": -1.7, "asymmetry": 0.0, "Vzz_axis": "along c", "isotope": "27Al", "quadrupole_coupling_size_MHz": 6.03, "highest_NQR_line_MHz": 1.81}, "Al3": {"Vzz_1e21_V_per_m2": -0.75, "asymmetry": 0.8, "Vzz_axis": "at right angles to c", "isotope": "27Al", "quadrupole_coupling_size_MHz": 2.67, "highest_NQR_line_MHz": 0.729}}}, "structure": {"cell": {"a": 4.318, "c": 10.66}, "sites": [["La", "2g", 0, 0.5, 0.2473], ["Pd", "1a", 0, 0, 0], ["Zn", "1b", 0.5, 0.5, 0], ["Zn", "2g", 0, 0.5, 0.6373], ["Al", "1c", 0.5, 0.5, 0.5], ["Al", "1d", 0, 0, 0.5], ["Al", "2g", 0, 0.5, 0.8767]], "relaxed_in": "r²SCAN", "starting_structure": "a calculated one from the Alexandria database"}, "ground_state": {"method": "r²SCAN", "program": "our DFT code", "energy_above_hull_meV_per_atom": 36, "magnetic_order": "none"}, "notes_on_the_results": {"notes": ["By Löwdin's projections, Al1's p orbital along the axis of Vzz holds 1.02 electrons, and the two across it 0.82 each on average; Al2's p orbital along the axis of Vzz holds 1.00 electrons, and the two across it 0.82 each on average; Al3's p orbital along the axis of Vzz holds 0.86 electrons, and the two across it 0.91 each on average. These counts move charge from anions to cations, so they compare only between sites with like neighbours, and to about 0.03 electron. In our tests such counts followed large changes of a gradient, but not always those of about 10%.", "At La, Pd, Zn1 and Zn2, a coarser mesh of k-points may change the gradient by up to a quarter, or by 0.04 × 10²¹ V/m² where it is small.", "Where the asymmetry is near 1, Vzz's sign and axis say little."]}, "run_times": {"this_property": ["Our DFT code, r²SCAN single point with electric field gradients, 2 runs (10 atoms): 14 s (968 k-points) and 22 s (1,960 k-points) on 16 vCPUs (AMD EPYC).", "Our DFT code, r²SCAN single point (10 atoms, 432 k-points): 32 s on 4 vCPUs (AMD EPYC).", "Together these used 12 vCPU-minutes."]}}